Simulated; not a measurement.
{"formula": "Ho2Sb5", "space_group": "P2_1/m", "property": "optical response and colour of a metal", "method": {"name": "r²SCAN+rVV10", "program": "our DFT code", "known_error": "In our tests on 21 metals, its reflectance near 633 nm missed the measured one by 4 percentage points in the median, but by 19 to 28 in copper, TiN and AuAl₂, and in an earlier test by 38 in VN."}, "notes": ["The spectrum is that of independent particles, without local fields or spin–orbit coupling. The free electrons' damping isn't calculated, but taken as 0.1 eV. The transitions between bands are smeared by 0.1 eV, and their lifetimes, which would smooth peaks and dips, are left out.", "A reflectance is a flat surface's at normal incidence, and the colour is that of its mirror reflection in daylight. They and ε are means over polarisations. The film is free-standing and has that mean ε, and the sunlight is AM1.5G. The sphere is far smaller than the wavelength, and a value for a range is a mean over photon energy.", "The 4f electrons of Ho are held in the core, so every transition from or to them is missing.", "The lowest plasmon is taken as the first energy at which ε₁ rises through zero with an ε₂ under 2, or under 5 if that zero is sharp. The strongest peak of energy loss can lie far higher. Over 8 eV ε₁ often grazes zero, so the plasmon can be many eV wide, and another zero could have counted. Its energy hasn't been tested against measurement.", "The remaining notes are on the crystal's structure and ground state.", "Ho is calculated as trivalent, with its 4f electrons held in the core, so their moment and levels are left out. Its PAW file is pslibrary's, regenerated with an added f projector that was set by agreement with VASP.", "The ground state's values with spin–orbit coupling are our DFT code's without it, plus the changes that VASP finds in r²SCAN, since our DFT code can't add it with our PAW files that hold 4f electrons in the core."], "values": {"unscreened_plasma_energy_of_free_electrons_eV": 1.87, "least_unscreened_plasma_energy_over_polarisations_eV": 0.92, "polarisation_of_plasmon_and_onset": "in the direction in which the crystal conducts best", "lowest_plasmon_eV": 15.46, "interband_onset_eV": null, "reflectance_percent": {"450 nm": 54, "550 nm": 54, "633 nm": 55, "650 nm": 54}, "permittivity_at_633_nm": {"ε1": 5.7, "ε2": 25}, "interband_ε2": {"0.5 eV": 41, "0.75 eV": 38, "1 eV": 34, "1.25 eV": 33, "1.5 eV": 28, "2 eV": 24, "3 eV": 18, "5 eV": 9.3}, "colour_CIELAB": {"L*": 78, "a*": 0, "b*": 0, "C*": 0}, "sunlight_absorbed_by_an_opaque_piece_percent": 44, "daylight_through_a_10_nm_film_percent": 19, "width_of_hyperbolic_range_eV": 0.0, "absorption_of_a_small_sphere_in_water_um2_per_um3": {"400 to 700 nm": 12, "700 to 1350 nm": 4.0}, "mean_interband_ε2_from_800_to_2500_nm": 35}, "structure": {"cell": {"a": 13.053, "b": 4.177, "c": 14.587, "beta": 102.34}, "sites": [["Ho", "2e", 0.0473, 0.25, 0.3622], ["Ho", "2e", 0.3312, 0.25, 0.5777], ["Ho", "2e", 0.3386, 0.25, 0.8548], ["Ho", "2e", 0.6079, 0.25, 0.7711], ["Sb", "2e", 0.0289, 0.25, 0.0968], ["Sb", "2e", 0.1389, 0.25, 0.6771], ["Sb", "2e", 0.2789, 0.25, 0.0598], ["Sb", "2e", 0.2859, 0.25, 0.3481], ["Sb", "2e", 0.5747, 0.25, 0.2655], ["Sb", "2e", 0.5754, 0.25, 0.5517], ["Sb", "2e", 0.5803, 0.25, 0.9753], ["Sb", "2e", 0.8468, 0.25, 0.1736], ["Sb", "2e", 0.857, 0.25, 0.4813], ["Sb", "2e", 0.8604, 0.25, 0.7788]], "relaxed_in": "r²SCAN+rVV10", "starting_structure": "a measured one from the Crystallography Open Database"}, "ground_state": {"method": "r²SCAN+rVV10", "program": "our DFT code", "energy_above_hull_meV_per_atom": 19, "magnetic_order_without_4f_moments": "none"}, "notes_on_the_results": {"notes": ["The free electrons' plasma energy is 1.87 eV (2.3 at 49° from c, 2.1 along b and 0.9 at 37° from a). The plasmon is given for light polarised in the direction in which the crystal conducts best. That polarisation's ε₁ first rises through zero at 0.34 eV, but with an ε₂ of 55 that is too damped to count as a plasmon. The lowest zero that is sharp, or has little loss, is the plasmon at 15.46 eV.", "For light polarised in the direction in which the crystal conducts best, the ε₂ of the transitions between bands is already over 1 at 0.3 eV, the lowest energy that is looked at, so no onset is given. A clear window, in which it stays under 1 just above the plasmon, is looked for only where the plasmon lies under 5 eV.", "At 633 nm, depending on the polarisation, the reflectance runs from 53 to 57%, a contrast of 4 points.", "The absorption of a small sphere of it in water has no strong, clear peak between 0.5 and 5 eV, but rises to 58 μm² per μm³ by 5 eV. The sphere's plasmon needs ε₁ near −3.5 and a small ε₂.", "From 2.26 eV to 2.99 eV, ε₁ is negative for one polarisation and positive for another. But to count as hyperbolic it has to be larger in size than ε₂ in both, and no such range is 0.05 eV wide. Within that stretch it comes nearest at 2.70 eV, where ε is −2.2 + 21i along b and 2.1 + 19i nearly perpendicular to the ab plane."]}, "run_times": {"this_property": ["Our DFT code, r²SCAN+rVV10 single point with independent-particle optics (28 atoms, 84 k-points, 42-point k-mesh for the optics, 447 bands, k·p interpolation between the k-points): 2.4 min on 16 vCPUs (AMD EPYC)."]}}